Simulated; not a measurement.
{"formula": "Mg2SnGeN4", "space_group": "Pmn2_1", "property": "refractive index and optical absorption", "method": {"name": "r²SCAN by independent particles, moved to HSE06's gap, without excitons, local fields, phonons or spin–orbit coupling", "program": "dft", "known_error": "In our tests on 54 crystals with direct gaps over 1.2 eV, it missed the refractive index measured below the gap by 3% on average, while Abbe numbers were about a quarter too high, and absorption near the edge was often only half the measured."}, "notes": ["The onsets share the error of HSE06's gap. In our tests on 150 semiconductors to which it gave 1 to 4 eV, HSE06 missed the measured gap by 0.3 eV on average, and was up to about 1 eV too narrow in ionic ones.", "The remaining notes are on the crystal's structure and ground state.", "The gap in r²SCAN is typically 20 to 30% too narrow, by our tests."], "structure": {"cell": {"a": 6.532, "b": 5.856, "c": 5.329}, "sites": [["Mg", "4b", 0.249, 0.1658, 0], ["Sn", "2a", 0, 0.3461, 0.4961], ["Ge", "2a", 0, 0.6665, 0.9935], ["N", "2a", 0, 0.364, 0.1067], ["N", "2a", 0, 0.6693, 0.6445], ["N", "4b", 0.2337, 0.824, 0.1064]], "relaxed_in": "r²SCAN", "starting_structure": "a calculated one from the Alexandria database"}, "values": {"refractive_index_at_long_wavelengths": 2.19, "electronic_permittivity": 4.81, "refractive_index_at_589_nm": 2.29, "refractive_index_at_589_nm_by_polarisation": {"along a": 2.32, "along b": 2.24, "along c": 2.3}, "birefringence_at_long_wavelengths": 0.056, "birefringence_at_589_nm": 0.078, "abbe_number": null, "onset_of_direct_absorption_at_1_per_μm_eV": 2.79, "onset_above_band_gap_eV": 0.06, "onset_of_direct_absorption_at_10_per_μm_eV": 3.86, "direct_absorption_at_589_nm_per_μm": 0, "efficiency_of_an_ideal_solar_cell_0.5_μm_thick_by_direct_absorption_percent": 7.2}, "ground_state": {"method": "r²SCAN", "program": "dft", "energy_above_hull_meV_per_atom": 19, "magnetic_order": "none"}, "notes_on_the_results": {"notes": ["Every transition is moved up by 0.79 eV, which makes the least direct gap 2.73 eV, as in HSE06. That is also its band gap.", "The transition across r²SCAN's least direct gap, at Γ, is allowed: its Kane energy 2|p|²/m is 2.5 eV, as a mean over polarisations (7.5 along a, 0.00 along b and 0.00 along c). Another strong transition lies only 0.06 eV higher, and isn't counted.", "Some polarisation reaches 1 per μm at 2.74 eV, and at 3.00 eV all of them do, a spread of 0.25 eV. By axis, it is first reached at 2.74 eV along a, 3.00 eV along b and 2.81 eV along c.", "Up to 10 eV, the mean ε₂, smoothed, has peaks of 5.6 at 8.1 eV and 5.8 at 9.0 eV.", "The mean index rises by 0.0960 from 656 to 486 nm, for an Abbe number of 13.4, which doesn't count, since the crystal absorbs at or near those wavelengths.", "Sunlight (AM1.5G) offers 3.7 mA/cm² above the band gap of 2.73 eV, of which a film 500 nm thick on a mirror, with no reflection at its front, absorbs 3.2. With only the radiative loss of a perfect absorber with that gap, a film's efficiency would be 7.2%."]}, "run_times": {"this_property": ["HSE06 single point with band energies (16 atoms, 54 k-points, bands at 2 k-points): 40 s on 16 vCPUs (AMD EPYC).", "r²SCAN single point with independent-particle optics, 2 runs (16 atoms, 96 k-points): 17 s (1 k-point for the optics, 23 empty bands) and 4.2 min (46 empty bands) on 4 vCPUs (AMD EPYC).", "Together these used 28 vCPU-minutes."]}}